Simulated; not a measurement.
{"formula": "Ac3NpO6Cl3", "space_group": "P6_3/m", "property": "magnetic ground state among collinear orders", "method": {"name": "r²SCAN", "program": "dft", "known_error": "On compounds of Ce, Yb and the actinides in our tests, it told rightly whether a magnet has a net moment or is an antiferromagnet in 29 of 41, and gave moments to 30 of 43 that have no magnetic order."}, "notes": ["The moments are spins alone, and a site's is that within a sphere whose radius is about 0.4 of its atom's shortest bond.", "The values with spin–orbit coupling rest on a further run, with no atom moved and the spins started along c. All the others leave it out. A small change in an actinide's spin doesn't show that the coupling matters little.", "A partly filled 5f shell has several states in r²SCAN, and a calculation can end in one that is up to 0.1 eV per atom above the lowest, with another gap and another ranking of the magnetic orders.", "The moments on neptunium are the spins alone, without the orbital moment, which opposes the spin and is usually as large or larger. The real moments on neptunium, and their order, may be quite different, or they may vanish.", "r²SCAN puts the filled 5f levels of neptunium too high and the empty ones too low, so the real gap may be much wider than r²SCAN's, as it was by 1.5 to 2 eV in our tests of three dioxides."], "caution": "Some of these results are doubtful; see the notes after them.", "values": {"magnetic_order": "antiferromagnetic", "kind_of_order_is_decided_in_this_method": false, "net_moment_μB_per_formula_unit": 0.0, "site_moments_μB": {"Np": [1.0, -1.0], "O": [0.04, -0.04]}, "with_spin_orbit": {"sizes_of_spin_moments_μB": {"Np": 0.96}}, "without_it_on_the_same_k_points": {"sizes_of_spin_moments_μB": {"Np": 1.0}}, "list_of_orders": [{"order": "spins opposed in none of the Np–Np pairs at 5.73 Å and 2/3 at 6.34 Å", "energy_meV_per_magnetic_atom": -0.2}, {"order": "spins opposed in none of the Np–Np pairs at 5.73 Å and 1/3 at 6.34 Å", "energy_meV_per_magnetic_atom": -0.1}, {"order": "the ground state's order (spins opposed in none of the Np–Np pairs at 5.73 Å and all at 6.34 Å)", "energy_meV_per_magnetic_atom": -0.1}, {"order": "parallel spins", "energy_meV_per_magnetic_atom": 0}, {"order": "spins opposed in all of the Np–Np pairs at 5.73 Å and half at 6.34 Å", "energy_meV_per_magnetic_atom": 0.3}]}, "structure": {"cell": {"a": 9.794, "c": 5.732}, "sites": [["Ac", "6h", 0.4026, 0.0897, 0.25], ["Np", "2c", "1/3", "2/3", 0.25], ["O", "12i", 0.1584, 0.5219, 0.014], ["Cl", "6h", 0.0529, 0.8075, 0.25]], "relaxed_in": "r²SCAN", "starting_structure": "a guess, made by putting other elements into another crystal's structure, and relaxing or resizing it with learned potentials"}, "ground_state": {"method": "r²SCAN", "program": "dft", "energy_above_hull_meV_per_atom": 0}, "notes_on_the_results": {"notes": ["By their coarse meshes of k-points, the list's energies can be several meV off.", "The lowest orders that were compared lie within 1 meV per magnetic atom of each other, so in this method the crystal would order only below about 10 K, if at all, unless other pairs of spins couple more strongly.", "The magnetic order is undecided, since the lowest states are too close to rank with confidence. One of them has a net moment of 1.0 μB per formula unit, and the values are for another. Spins are parallel out to 5.73 Å, and opposed in all of the Np–Np pairs at 6.34 Å. The spins form alternating (001) layers, 2.9 Å apart.", "This is the lowest state found from six collinear starts. The list's distances and energies, per Np, are from rougher runs with fewer k-points, on the structure relaxed from parallel spins. With the full k-points, and relaxed only where that promised a gain, this state lies 0.1 meV per Np below parallel spins. Relaxing this order promised next to no gain, so its structure is the one to which the parallel start relaxed. The order that is lowest in the list has no final run to set against this one, so the pattern of the opposed spins is in doubt. In the rougher runs, an opposed order at +0.3 meV per Np has a gap in r²SCAN that is 0.17 eV wider than parallel spins'. The list leaves out the state without moments, which lies at +634."]}}